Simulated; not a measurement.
{"formula": "YCuAl", "space_group": "P-62m", "property": "shifts of the vibrations at Γ with pressure", "method": {"name": "harmonic modes at Γ, from force constants by perturbation theory in r²SCAN, in cells with 2% less and more volume, with the shape and atoms relaxed", "program": "The DFT code, with our own scripts for the modes and their slopes", "known_error": "In our only test on a metal, Sb, the slope was nearly twice the measured one, while in 14 insulators without moments, half of 62 measured slopes, all under 10 cm⁻¹ per GPa, were met within 0.4."}, "notes": ["A Grüneisen parameter is −d ln ν/d ln V, and a slope is that times the frequency over the bulk modulus, both at zero pressure and 0 K.", "In our tests, two codes' Grüneisen parameters differed by up to 0.15 for lines above 170 cm⁻¹, and mostly by up to 0.4 for those from 90 to 150, and none under 90 was compared. For a line near 90 cm⁻¹ that pressure softens fast, they were −5.9 and −4.4.", "In our tests on 20 non-magnetic metals in r²SCAN, 1.5 times the k-points along each axis changed the highest line's Grüneisen parameter by 3% or less in 18, and by 10 and 14% in the other two.", "The k-points can move a metal's low modes far: in our tests a denser mesh raised one by half in one metal, and made a large imaginary one real in another."], "caution": "Some of these results are doubtful; see the notes after them.", "values": {"highest_mode_slope_cm-1_per_GPa": 5.2, "highest_mode_gruneisen_parameter": 1.61, "least_gruneisen_parameter_of_modes_from_50_cm-1": 1.2, "modes": [{"frequency_cm-1": 110, "symmetry": "E′", "allowed_in": "Raman and infrared", "gruneisen_parameter": 1.4, "slope_cm-1_per_GPa": 1.8, "kinetic_energy_and_motion": "Cu 52%, Y 41%"}, {"frequency_cm-1": 124, "symmetry": "E″", "allowed_in": "Raman", "gruneisen_parameter": 1.6, "slope_cm-1_per_GPa": 2.2, "kinetic_energy_and_motion": "Y 100%"}, {"frequency_cm-1": 124, "symmetry": "A1′", "allowed_in": "Raman", "gruneisen_parameter": 1.2, "slope_cm-1_per_GPa": 1.7, "kinetic_energy_and_motion": "Y 98%"}, {"frequency_cm-1": 137, "symmetry": "E′", "allowed_in": "Raman and infrared", "gruneisen_parameter": 1.7, "slope_cm-1_per_GPa": 2.6, "kinetic_energy_and_motion": "Cu 99%"}, {"frequency_cm-1": 146, "symmetry": "A1″", "allowed_in": "neither Raman nor infrared", "gruneisen_parameter": 1.8, "slope_cm-1_per_GPa": 3.0, "kinetic_energy_and_motion": "Cu 100%"}, {"frequency_cm-1": 147, "symmetry": "A2″", "allowed_in": "infrared", "gruneisen_parameter": 1.5, "slope_cm-1_per_GPa": 2.5, "kinetic_energy_and_motion": "Cu 86%"}, {"frequency_cm-1": 156, "symmetry": "A2′", "allowed_in": "neither Raman nor infrared", "gruneisen_parameter": 1.4, "slope_cm-1_per_GPa": 2.5, "kinetic_energy_and_motion": "Y 73%, Al 27%"}, {"frequency_cm-1": 158, "symmetry": "E′", "allowed_in": "Raman and infrared", "gruneisen_parameter": 1.7, "slope_cm-1_per_GPa": 3.0, "kinetic_energy_and_motion": "Cu 59%, Y 41%"}, {"frequency_cm-1": 167, "symmetry": "E′", "allowed_in": "Raman and infrared", "gruneisen_parameter": 1.5, "slope_cm-1_per_GPa": 2.9, "kinetic_energy_and_motion": "Cu 50%, Y 45%"}, {"frequency_cm-1": 170, "symmetry": "A2″", "allowed_in": "infrared", "gruneisen_parameter": 2.04, "slope_cm-1_per_GPa": 3.9, "kinetic_energy_and_motion": "Cu 57%, Y 43%"}, {"frequency_cm-1": 232, "symmetry": "E′", "allowed_in": "Raman and infrared", "gruneisen_parameter": 1.79, "slope_cm-1_per_GPa": 4.7, "kinetic_energy_and_motion": "Al 75%, Y 23%"}, {"frequency_cm-1": 235, "symmetry": "A2′", "allowed_in": "neither Raman nor infrared", "gruneisen_parameter": 1.58, "slope_cm-1_per_GPa": 4.2, "kinetic_energy_and_motion": "Al 73%, Y 27%"}, {"frequency_cm-1": 247, "symmetry": "E″", "allowed_in": "Raman", "gruneisen_parameter": 1.51, "slope_cm-1_per_GPa": 4.2, "kinetic_energy_and_motion": "Al 100%"}, {"frequency_cm-1": 251, "symmetry": "E′", "allowed_in": "Raman and infrared", "gruneisen_parameter": 1.74, "slope_cm-1_per_GPa": 5.0, "kinetic_energy_and_motion": "Al 97%"}, {"frequency_cm-1": 280, "symmetry": "A1′", "allowed_in": "Raman", "gruneisen_parameter": 1.7, "slope_cm-1_per_GPa": 5.4, "kinetic_energy_and_motion": "Al 98%"}, {"frequency_cm-1": 283, "symmetry": "A2″", "allowed_in": "infrared", "gruneisen_parameter": 1.61, "slope_cm-1_per_GPa": 5.2, "kinetic_energy_and_motion": "Al 74%, Cu 22%"}], "bulk_modulus_GPa": 88, "percent_change_of_axes_for_1_percent_of_volume": {"a": 0.34, "c": 0.32}}, "structure": {"cell": {"a": 7.034, "c": 3.995}, "sites": [["Y", "3f", 0.4147, 0, 0], ["Cu", "1a", 0, 0, 0], ["Cu", "2d", "1/3", "2/3", 0.5], ["Al", "3g", 0.7668, 0, 0.5]], "relaxed_in": "r²SCAN", "starting_structure": "a calculated one from the Materials Project"}, "ground_state": {"method": "r²SCAN", "program": "dft", "energy_above_hull_meV_per_atom": 0, "magnetic_order": "none"}, "notes_on_the_results": {"notes": ["If it's really a metal, free electrons largely hide the infrared lines.", "A separate calculation of its harmonic spectrum, by frozen waves, found no imaginary mode at its own wavevectors.", "The remaining notes are on the crystal's structure and ground state.", "Learned potentials relaxed some other structures of this formula and put them higher, and DFT didn't calculate them, so one may still be lower."]}, "run_times": {"this_property": ["r²SCAN relaxation in a fixed cell, 3 runs (9 atoms, 637 k-points): from 27 s (1 step) to 78 s (3 steps) on 4 vCPUs, summing to 2.9 min.", "r²SCAN relaxation in a fixed cell, 4 runs (9 atoms, 637 k-points, 2 steps): 10 to 14 s each on 16 vCPUs (AMD EPYC), summing to 47 s.", "r²SCAN DFPT Γ-point phonons with their ground state, 3 runs (9 atoms, 637 k-points): 11 min each on 16 vCPUs (AMD EPYC), summing to 32 min.", "Together these used 9.1 vCPU-hours."]}}